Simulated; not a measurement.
{"step": "Ir(MeCp)(chd)* → Ir(cyclo[C(CH2)CHCHCHCH])(chd)* + H*", "covered_by": "(MeCp)*, 2 in the cell, or 1.2 a nm²", "abbreviations": {"MeCp": "methylcyclopentadienyl, C6H7", "chd": "1,3-cyclohexadiene, C6H8"}, "face": "Ir(111)", "about": "Part of a network of reactions for the thermal atomic layer deposition of Ir on itself. The slab was cut from the crystal at rev-vdW-DF2's lattice (a = 3.859 Å), and is 11.1 Å thick, with its lowest 67% of atoms held. In rev-vdW-DF2's tests of this slab with Cl, CO and an adatom, a finer k-mesh than the energies' moved an energy of adsorption by up to 0.02 eV (1.0%), a wider cell (where the site was the same) by 0.05 eV (2.3%), and more held layers by 0.06 eV (2.9%), where the percentages are of those energies' mean size.", "method": "Plane-wave PAW DFT in our DFT code. rev-vdW-DF2 made the structures and vibrations, from starts that learned potentials proposed, and r²SCAN+rVV10, optB88-vdW and RPBE are single points on those structures. optB88-vdW is close kin to rev-vdW-DF2, so their agreement shows little. RPBE has no dispersion, so it binds large fragments too weakly, to the slab and to each other. A star marks what is adsorbed. Energies are electronic, with no zero-point energy unless they say so. PET-MAD ran with D3 dispersion. The slab is Ir150, with its lowest 100 atoms held, in a cell of 1.61 nm² by 32.5 Å, with a dipole correction. Its k-mesh is 2×2 shifted for structures and 3×3 shifted for energies, which are extrapolated from a Gaussian smearing of 0.2 eV. Each energy had a search for lower electronic states. rev-vdW-DF2's also tested for a magnet, and the other methods have spin only where it found one. In a bond or a structure the slab's atoms are marked (s) and the layer's (l), and z is from the slab's highest atom under the layer alone. Atoms count as bonded within 1.22 times the sum of their covalent radii plus 0.1 Å, and hollows of different stacking aren't told apart. Wavenumbers are with the slab held still, so by the reduced mass the stretch of a bond to one of its atoms is too low, by up to about half where that atom is much the lighter. The layer is held still too, so the stretch of a heavy atom's bond to one of its light atoms can be several times too low. The layer's copies are spectators, and whatever the equation names is added to them. Every structure has that same count, which stay whole on the slab but are arranged anew, and its energy is taken against the layer alone, as its own search arranged it, which needn't be the lowest way. What is added can squeeze the spectators into the rest of a small cell, which can cost more than on a wide face at this coverage. Only a metal atom that is added, bare or in a complex, may bond to spectators, and not if one of its ligands is their like. Any other bond to one counts as another species, and so as another step. Whether such a layer would form, or last at a process's temperature, isn't tested here. Each reactant and product is at its lowest found, in a cell of its own with the whole layer. But Ir(MeCp)(chd)* was sought by landing the free molecule, so a lower form may lie behind a barrier. A path may pass through such a form, and the values still count from the given one.", "the_layer_alone_in_rev-vdW-DF2": {"copies_by_their_bonds": {"C to 1 Ir (×5)": 2}}, "search": "The learned potential PET-MAD began 18 scans and 40 guesses with the bonds half made, tried tops in 112 further arrangements of the spectators, and refined the lowest. DFT tried 3 of its lowest paths, and a lower one may exist. Moves between sites, of the spectators too, are taken to be faster than the step.", "known_errors": ["Against 15 barriers of small molecules on Ru, Rh, Ir and NiAl, derived from measurements (three are those of functionals that match molecular beams, one of them RPBE), the mean absolute error was 0.41 eV (46% of the mean size) in rev-vdW-DF2, 0.50 (55%) in r²SCAN+rVV10, 0.35 (39%) in optB88-vdW and 0.16 (18%) in RPBE. On average rev-vdW-DF2 put the 7 from the gas 0.56 eV (77%) too low, the 5 splittings on the surface 0.29 eV (31%) too low and the 3 recombinations 0.28 eV (22%) too high. In rev-vdW-DF2, 29 differences between them of over 0.2 eV (0.87 on average) were 58% off, and 86% had the right sign. So rev-vdW-DF2 missed our pass mark (0.2 eV and 25%, with differences under 50% off and 85% right in sign). RPBE met it. Trends between faces are barely tested. No measured case had a halogen, a precursor or a large ligand, or was on Mo or a silicide.", "In all 26 whole reactions that were checked against tabulated enthalpies (of metal halides, carbonyls and RuO₄), all four methods put the way from the gaseous precursor to the film too far uphill, by a mean 1.6 to 1.9 eV a molecule (47% to 57% of the mean size). Their spread doesn't show this error, and how it's shared among the steps is unknown.", "That check is of clean faces. Among spectators only two values were checked, water's binding among O on Ru and CO's barrier to burning among O on Rh (with 0.44 of a layer, against the measured 0.5), and the mean absolute error was 0.18 eV (20% of the mean size) in rev-vdW-DF2, 0.33 (37%) in r²SCAN+rVV10, 0.18 (21%) in optB88-vdW and 0.27 (30%) in RPBE. These are too few for a pass.", "A lower arrangement may exist. A fragment that is no step's reactant has seldom had such a start.", "Of 161 random states and tops on covered faces, a search twice as long from another seed found one lower by over 0.1 eV for 29 (18%), by 1.12 eV at most, and only a higher one for 25. It found one for 1 of the 2 that had none.", "In 14 random cases with no spin in the narrower cells, VASP's r²SCAN+rVV10 gave the saddles' heights over their two ends within 0.008 eV of this program's on average (1.0% of their mean size), and 0.04 eV at worst."], "outcome": "The top is a saddle that was converged on DFT's forces, with a negative curvature along its mode. DFT relaxations from its two sides gave the structures before and after it. Those could stop at 0.05 eV/Å, so either may be a shelf and no true minimum.", "top_above_the_reactants_eV": {"covered": {"rev-vdW-DF2": 0.72, "r²SCAN+rVV10": 0.61, "optB88-vdW": 0.93, "RPBE": 1.14, "range": "0.53 eV, 62% of their mean size (0.32 eV without RPBE)"}, "clean": {"rev-vdW-DF2": 0.6, "r²SCAN+rVV10": 0.62, "optB88-vdW": 0.71, "RPBE": 0.58}}, "top_above_the_free_molecule_eV": {"covered": {"rev-vdW-DF2": -0.16, "r²SCAN+rVV10": -0.48, "optB88-vdW": -0.2, "RPBE": 1.55, "range": "2.03 eV, 340% of their mean size (0.32 eV without RPBE)", "signs": "differ, but only by RPBE's"}, "clean": {"rev-vdW-DF2": -0.58, "r²SCAN+rVV10": -0.95, "optB88-vdW": -0.55, "RPBE": 1.11}}, "rise_of_the_top_from_the_clean_face_eV": {"rev-vdW-DF2": 0.42, "r²SCAN+rVV10": 0.47, "optB88-vdW": 0.35, "RPBE": 0.43, "range": "0.12 eV, 29% of their mean size (0.12 eV without RPBE)", "signs": "agree"}, "rates": {"about": "By transition-state theory, at kT/h over the highest in free energy of the top and the two sides, with no tunnelling, diffusion or count of equivalent paths. Where two fragments meet, a constant is per site, and is to be multiplied by both coverages. The adsorbate's atoms vibrate harmonically on a rigid slab, with imaginary modes and those under 50 cm⁻¹ raised to that, which understates the entropy of what is loosely bound. They leave out the layer's own vibrations and the entropy of its arrangements. The products apart have no energy here, so no rise to them is counted.", "°C": [200, 300, 400], "forward": {"rev-vdW-DF2_zero_point_change_to_the_top_eV": -0.14, "rev-vdW-DF2_prefactor_over_the_top_at_300_°C_per_s": "1.9e+12", "log10_rate_constant_per_s": {"rev-vdW-DF2": [6.1, 7.2, 8.0], "r²SCAN+rVV10": [7.2, 8.1, 8.8], "optB88-vdW": [3.9, 5.4, 6.5], "RPBE": [1.7, 3.6, 4.9], "range": [5.5, 4.5, 3.9], "range_without_RPBE": [3.3, 2.7, 2.3]}}, "from_the_gas": {"about": "Of an ideal gas that is trapped at every collision, and then either leaves or takes this step, on 15 sites a nm². It assumes a free way to where the path begins, which may be a ready hole in the layer, so the real chance may be orders of magnitude lower.", "collisions_per_site_and_s_at_10_Pa": [4300.0, 3900.0, 3600.0], "log10_chance_per_collision_if_the_way_in_is_free": {"rev-vdW-DF2": [-2.5, -2.9, -3.1], "r²SCAN+rVV10": [-0.1, -0.3, -0.8], "optB88-vdW": [-2.0, -2.5, -2.7], "RPBE": [-20.7, -17.9, -15.8], "range": [20.6, 17.6, 15.0], "range_without_RPBE": [2.4, 2.6, 2.3]}}}, "in_rev-vdW-DF2": {"apart": {"Ir(MeCp)(chd)*": "no bond to the slab", "H*": "H to 1 Ir"}, "along_the_path": {"before": {"eV_against_the_top_on_the_structures_mesh": -0.63, "parting_C2–H3_Å": 1.11, "bonded": "no bond to the slab"}, "top": {"eV_against_the_top_on_the_structures_mesh": 0.0, "parting_C2–H3_Å": 1.45, "bonded": "C to 1 Ir (×2); H to 1 Ir"}, "after": {"eV_against_the_top_on_the_structures_mesh": -0.82, "parting_C2–H3_Å": 3.41, "bonded": "C to 1 Ir (×2); H to 3 Ir"}}, "at_the_top": {"bonds_to_the_slab_Å": {"C2–Ir(s)": [2.35], "H3–Ir(s)": [1.69], "C13–Ir(s)": [2.48]}, "own_bonds_Å": {"Ir1–C6": 2.28, "C2–C6": 1.47, "Ir1–C7": 2.21, "C6–C7": 1.44, "Ir1–C9": 2.21, "C7–C9": 1.44, "Ir1–C11": 2.21, "C9–C11": 1.43, "Ir1–C13": 2.37, "C6–C13": 1.45, "C11–C13": 1.45, "Ir1–C15": 2.12, "Ir1–C17": 2.13, "C15–C17": 1.44, "Ir1–C19": 2.16, "C17–C19": 1.44, "C19–C21": 1.52, "C21–C24": 1.54, "Ir1–C27": 2.13, "C15–C27": 1.45, "C24–C27": 1.52}, "bader_charge_e": 0.14, "bader_charges_e": {"Ir1": 0.49, "C2": -0.09, "C6": -0.05, "C7": -0.11, "C9": -0.09, "C11": -0.1, "C13": -0.14, "C15": -0.11, "C17": -0.11, "C19": -0.08, "C21": 0.06, "C24": 0.06, "C27": -0.07}, "work_function_eV": {"the_layer_alone": 4.43, "with_it": 3.84}, "wavenumbers_cm-1": "842i 24 28 44 48 55 65 103 120 133 155 248 273 313 326 361 378 385 410 439 462 511 520 579 589 622 660 735 767 788 802 808 817 836 840 850 860 866 883 902 927 983 990 997 1007 1010 1017 1042 1046 1091 1092 1122 1165 1196 1210 1224 1237 1296 1310 1312 1344 1351 1378 1389 1392 1405 1432 1437 1449 1802 2899 2914 2947 2958 2978 3031 3036 3043 3070 3085 3087 3128 3131 3150", "to_the_nearest_spectators_Å": ["H14–H(l) 2.37", "H4–H(l) 3.01"], "structure_Å": "Ir1 0.00 0.00 4.60; C2 -2.36 0.57 2.28; H3 -3.08 -0.19 1.28; H4 -2.43 1.66 2.36; H5 -3.15 0.13 2.92; C6 -1.04 0.01 2.56; C7 -0.76 -1.33 3.00; H8 -1.50 -2.11 3.16; C9 0.67 -1.49 3.11; H10 1.20 -2.41 3.35; C11 1.27 -0.23 2.80; H12 2.34 -0.02 2.78; C13 0.23 0.67 2.34; H14 0.35 1.75 2.28; C15 -1.15 0.66 6.26; H16 -2.16 1.03 6.15; C17 0.00 1.50 6.11; H18 -0.09 2.56 5.84; C19 1.26 0.80 6.15; H20 2.14 1.37 5.84; C21 1.51 -0.24 7.23; H22 2.40 -0.82 6.96; H23 1.76 0.27 8.19; C24 0.29 -1.15 7.39; H25 0.56 -2.20 7.20; H26 -0.11 -1.12 8.43; C27 -0.80 -0.74 6.42; H28 -1.63 -1.45 6.33; Ir(s) -2.48 0.61 -0.07; Ir(s) 0.28 0.61 -0.14; H(l) 0.88 3.99 2.84; H(l) -5.02 3.15 2.78"}}, "notes": ["Ir(MeCp)(chd)* is bound differently on the clean face (C to 1 Ir), so the two faces' values are of unlike states.", "In RPBE the reactant lies above the free molecule at this structure, so barriers and rates from that state mean little there."], "doubts": ["The barrier to getting through the layer from the gas has no estimate here, and may be what limits this step."], "run_times": ["a search for a fragment's layers with the learned potential PET-MAD (241 atoms): 2,875 s on 16 vCPUs (AMD EPYC).", "anneals by molecular dynamics, and relaxations with a learned potential, and not DFT (176 atoms): 143 s on one shared H100.", "relaxations with a learned potential, and not DFT (176 atoms): 1 s on one shared H100.", "rev-vdW-DF2 relaxation of a slab in our DFT code, 4 runs (176 atoms): 231 to 482 s each on 16 vCPUs (AMD EPYC).", "a run of our DFT code that needed more memory, 2 runs (176 atoms): 239 to 339 s each on 16 vCPUs (AMD EPYC).", "rev-vdW-DF2 single point on a slab in our DFT code, with a search for lower electronic states, 3 runs (176 to 204 atoms): 678 to 2,065 s each on 32 vCPUs (AMD EPYC, Intel Xeon).", "a search for a fragment's poses with the learned potential PET-MAD (178 atoms): 1,003 s on 16 vCPUs (AMD EPYC).", "a search for a step's saddles with the learned potential PET-MAD, 2 runs (178 to 204 atoms): 1,035 to 2,740 s each on 16 vCPUs (AMD EPYC).", "a search for a fragment's poses among spectators with the learned potential PET-MAD (204 atoms): 877 s on 16 vCPUs (AMD EPYC).", "rev-vdW-DF2 search for a saddle and its ends in our DFT code, with the learned potential PET-MAD choosing the steps (204 atoms): 4,229 s on 16 vCPUs (AMD EPYC).", "r²SCAN+rVV10 single point on a slab in our DFT code, with a search for lower electronic states (176 atoms): 937 s on 16 vCPUs (AMD EPYC).", "optB88-vdW single point on a slab in our DFT code, with a search for lower electronic states (176 atoms): 456 s on 16 vCPUs (AMD EPYC).", "RPBE single point on a slab in our DFT code, with a search for lower electronic states (176 atoms): 268 s on 16 vCPUs (AMD EPYC).", "rev-vdW-DF2 single point on a slab in our DFT code, with a search for lower electronic states (176 atoms): 311 s on 16 vCPUs (Intel Xeon).", "r²SCAN+rVV10 single point on a slab in our DFT code, with a search for lower electronic states (204 atoms): 1,383 s on 32 vCPUs (Intel Xeon).", "optB88-vdW single point on a slab in our DFT code, with a search for lower electronic states (204 atoms): 571 s on 32 vCPUs (Intel Xeon).", "RPBE single point on a slab in our DFT code, with a search for lower electronic states (204 atoms): 458 s on 32 vCPUs (Intel Xeon).", "rev-vdW-DF2 force constants of an adsorbate by finite differences in our DFT code, 5 runs (204 atoms): 2,098 to 5,449 s each on 16 vCPUs (AMD EPYC, Intel Xeon)."]}